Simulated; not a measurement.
{"material": "amorphous Ta₅₂Ti₂₁Ge₂₀Nb₇ oxide", "nominal_atomic_percent": {"Ge": 6.07, "Nb": 2.12, "O": 69.65, "Ta": 15.78, "Ti": 6.37}, "how_its_cells_were_made": "The learned potential PET-MAD-S 1.6 cooled 6 melts of about 100 atoms (starting temperature 3800 to 4400 K) at 85 to 96 K/ps, with its pressure corrected to DFT's, to 45% of their starting temperature, and then to 300 K in a few ps. VASP, in r²SCAN+rVV10 without spin, then relaxed each glass's atoms and volume at 0 K. Springs kept the hot anions from pairing. So fast a quench leaves more disorder than a real glass has, and the composition may really crystallise or unmix.", "cell": "Number 2 of 6. One cell's values scatter about the glass's.", "atoms_in_the_cell": {"Ge": 6, "Nb": 2, "O": 71, "Ta": 16, "Ti": 7}, "structure": {"method": "A learned potential's quench, last relaxed in r²SCAN+rVV10 by our DFT code.", "cubic_cell_side_angstrom": 11.223, "positions_angstrom": {"Ge": [[10.57, 7.88, 2.14], [1.85, 9.0, 0.28], [10.83, 5.41, 6.72], [2.63, 4.93, 7.59], [5.0, 11.14, 3.37], [1.6, 0.89, 1.58]], "Nb": [[0.65, 5.39, 10.16], [4.14, 10.94, 8.06]], "O": [[1.91, 4.37, 9.03], [10.46, 6.19, 2.45], [8.36, 10.33, 3.23], [1.0, 9.0, 10.0], [5.72, 1.37, 10.7], [4.39, 10.14, 10.32], [6.94, 3.79, 10.53], [3.65, 0.4, 6.45], [4.93, 10.84, 1.57], [10.3, 9.55, 6.5], [4.29, 5.21, 0.25], [2.01, 7.66, 5.02], [0.44, 4.24, 0.32], [2.13, 10.76, 0.5], [10.55, 6.73, 5.51], [10.55, 3.7, 6.45], [8.07, 10.72, 6.04], [1.46, 5.02, 6.21], [4.79, 8.53, 6.05], [7.7, 0.96, 1.46], [10.85, 11.0, 8.42], [0.04, 6.1, 8.29], [8.77, 2.21, 10.98], [0.94, 8.29, 1.56], [1.34, 0.41, 3.2], [0.26, 3.69, 3.8], [3.96, 1.37, 3.71], [3.4, 8.29, 0.77], [5.75, 3.01, 5.53], [4.38, 6.6, 2.65], [3.49, 1.05, 9.33], [3.01, 1.78, 1.03], [3.6, 10.19, 3.97], [1.92, 6.52, 10.89], [1.47, 10.1, 5.54], [6.41, 5.64, 6.18], [8.72, 4.54, 4.83], [10.68, 8.74, 3.67], [5.54, 7.49, 10.54], [6.37, 1.33, 3.65], [3.06, 9.46, 7.99], [7.58, 8.04, 6.22], [1.05, 8.19, 7.26], [9.74, 4.35, 9.32], [6.17, 10.33, 4.5], [5.63, 2.91, 1.78], [9.3, 1.61, 3.43], [7.07, 3.27, 7.97], [0.25, 1.88, 1.2], [5.22, 5.03, 8.79], [9.2, 8.43, 1.26], [7.76, 6.93, 3.79], [7.6, 6.23, 9.59], [6.16, 8.38, 1.99], [6.87, 5.79, 1.05], [9.53, 8.33, 8.83], [1.97, 2.13, 5.35], [5.9, 10.41, 7.71], [6.06, 4.77, 3.53], [8.43, 1.85, 5.71], [9.14, 1.62, 8.27], [7.09, 9.89, 11.19], [3.31, 6.55, 7.52], [9.03, 5.83, 7.23], [10.37, 6.51, 10.61], [3.48, 3.9, 3.92], [3.79, 3.86, 6.9], [9.96, 11.06, 0.99], [10.8, 1.07, 5.73], [1.86, 5.3, 2.19], [9.59, 3.67, 1.84]], "Ta": [[5.71, 4.15, 7.06], [3.14, 6.25, 1.27], [9.66, 0.35, 6.89], [8.09, 6.27, 5.57], [3.04, 8.11, 6.54], [0.24, 8.51, 5.35], [6.31, 6.45, 2.64], [2.45, 0.28, 4.78], [5.46, 9.02, 0.37], [8.4, 10.16, 1.38], [4.05, 0.66, 11.1], [6.0, 5.58, 10.41], [5.18, 3.08, 3.71], [11.13, 9.17, 8.45], [9.59, 1.8, 1.53], [8.5, 3.05, 9.28]], "Ti": [[9.68, 2.99, 4.98], [6.48, 9.47, 6.14], [9.31, 6.48, 9.13], [11.2, 4.6, 2.12], [7.84, 0.51, 4.38], [6.77, 2.35, 0.56], [1.86, 3.74, 4.76]]}}, "density": {"method": "The volume that VASP's r²SCAN+rVV10 gave after the learned potential's quench.", "known_error": "It was 4% from the measured density (root mean square) in 45 oxide glasses and dense films.", "g_per_cm3": 5.86}, "thermal_conductivity": {"method": "Calculated by the harmonic theory of Allen and Feldman, in r²SCAN+rVV10 without spin, by our plane-wave PAW DFT code. That relaxed the cell's atoms again at its volume, to 0.003 eV/Å, and found its force constants by perturbation theory, at 500 eV and Γ. They were interpolated to 4×4×4 wavevectors, with the long-ranged forces of the Born charges. A mode's diffusivity sums its couplings to the others by the heat flux, and we gave that sum's delta function a Gaussian's standard deviation of 1.1 meV, which is four spacings of the lower half of the modes. The modes have Bose–Einstein statistics, and the structure is frozen at every temperature. Anharmonicity, the long free paths of sound waves, any electrons' heat and a film's interfaces are left out.", "known_error": "It usually reads low, and it failed its check on films. For about 55 bulk oxide glasses at room temperature, it gave a median 0.8 of the measured value, and 0.65 to 1.1 for eight in ten. About a quarter of those were measured as diffusivities, which we multiplied by our own heat capacities. For 19 oxide and nitride films the median was 0.8 too, but that range was 0.5 to 1.6, and it predicted the changes between one laboratory's films no better than assuming none. In–Zn and In–Ga–Zn oxides read 0.45 to 0.75, and no oxide of Hf or Zr could be checked. Other temperatures are nearly unchecked, and the cold values can be much lower still, as Si₃N₄'s was at 100 K.", "cautions": ["Some of these results are doubtful; see the notes after them."], "at_300_k_w_per_m_k": 0.663, "along_x_y_and_z_at_300_k_w_per_m_k": [0.652, 0.677, 0.66], "by_temperature_w_per_m_k": {"100 K": 0.346, "150 K": 0.466, "200 K": 0.551, "250 K": 0.615, "300 K": 0.663, "400 K": 0.727, "500 K": 0.765, "600 K": 0.789}, "notes_on_the_results": {"cautions": ["In this cell, some interpolated modes away from Γ are imaginary, and are left out."]}}, "dielectric_response": {"method": "Perturbation theory in r²SCAN+rVV10 by our DFT code, on a shifted 2×2×2 mesh, with the ions' part from the harmonic modes at Γ. One soft mode can dominate that part in a cell.", "known_error": "These weren't themselves checked against measurements. In 356 oxide cells both constants were a median 2% above those of a method in VASP, whose static constant erred by about 25% against measured oxides. That one was 1.6 to 1.8 times too high for five of nine films with much La or Zr, and only 0.4 to 0.6 of the four highest measured constants, those of Nb₂O₅, SrTa₂O₆, LaLuO₃ and a bismuth borate.", "electronic_dielectric_constant": 4.11, "static_dielectric_constant": 20.1, "mean_born_charges_e": {"Ge": 3.97, "Nb": 5.44, "O": -2.36, "Ta": 6.09, "Ti": 5.04}}, "run_times": ["r²SCAN+rVV10 relaxation, perturbation theory with a field and Allen–Feldman sums in our DFT code (102 atoms): 565 s on 16 vCPUs (AMD EPYC)."]}